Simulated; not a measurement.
{"formula": "La6CBi3", "space_group": "P2_1/c", "property": "Bader charges", "method": {"name": "r²SCAN+rVV10, with Bader's analysis of the density", "program": "our DFT code", "known_error": "In our tests on over 100 crystals, our DFT code's and VASP's mean charges of an element differed by 0.01 e in the median, and by about 0.3 e at most, in perchlorates, where our DFT code's match a calculation with all the electrons."}, "notes": ["Sites are numbered by element in the order of the structure's list, and are given only where an element's atoms differ by 0.05 e or more.", "A Bader charge is not an oxidation state: in a salt it's usually smaller, and in an alloy it also counts how the atoms share the space.", "Our own script averages the atoms' charges, and gives any maximum of the density on a bond between two like atoms of a non-metal or metalloid to those atoms.", "Electrons between the atoms, as in an electride, count as an atom's unless the density has a maximum there.", "The values leave out spin–orbit coupling.", "The remaining notes are on the crystal's structure and ground state.", "r²SCAN+rVV10 can give a metal moments that are too large, or that the real one lacks, and can choose the wrong order."], "values": {"mean_charges_e": {"La": 1.18, "C": -2.09, "Bi": -1.65}, "charges_of_unlike_sites_e": {"La1": 1.24, "La2": 1.18, "La3": 1.11, "Bi1": -1.61, "Bi2": -1.68}, "mean_basin_volumes_Å3": {"La": 28.8, "C": 19.6, "Bi": 45.2}}, "structure": {"cell": {"a": 6.961, "b": 8.545, "c": 13.104, "beta": 122.6}, "sites": [["La", "4e", 0.0906, 0.0388, 0.223], ["La", "4e", 0.1839, 0.7208, 0.0551], ["La", "4e", 0.3778, 0.1538, 0.0493], ["C", "2a", 0, 0, 0], ["Bi", "2d", 0.5, 0, 0.5], ["Bi", "4e", 0.3169, 0.1099, 0.74]], "relaxed_in": "r²SCAN+rVV10", "starting_structure": "a calculated one from the Alexandria database"}, "ground_state": {"method": "r²SCAN+rVV10", "program": "our DFT code", "energy_above_hull_meV_per_atom": 81, "magnetic_order": "antiferromagnetic"}, "run_times": {"this_property": ["Our DFT code, r²SCAN+rVV10 single point with Bader charges (40 atoms, 80 k-points, spin-polarised): 39 min on 32 vCPUs (Intel Xeon)."]}}